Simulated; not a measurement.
{"conductor": "TiSi2 (C54)", "space_group": "Fddd", "boundary": "(113) twin boundary", "disorientation_deg": 69, "guest": "Ti in place of Si", "series": ["The resistance that guests add to the (113) twin boundary of TiSi2 (C54)", "The resistance that Ti adds to conductors' grain boundaries"], "method": "Landauer transmission at zero bias between two semi-infinite perfect crystals, from plane-wave PAW DFT in our DFT code, in r²SCAN, PBEsol and LAK (the meta-GGA of Lebeda, Aschebrock and Kümmel), all on one structure. The junction's potential comes from a slab of 128 atoms, with about 15 Å or more of each crystal, k-points that span 38 Å or more, a Gaussian smearing of 0.1 eV and no search for lower electronic states. Each crystal's potential comes from a bulk run of its own. The plane waves fade out smoothly around 360 eV in r²SCAN, 330 eV in PBEsol and 570 eV in LAK. The conductance per area, G, is averaged over the electrons' energies at 300 K, with the atoms at rest, and is summed over 794 inequivalent k-points in r²SCAN, which the program refined. With G₁ and G₂ the perfect crystals' ballistic conductances, the specific resistance is 1/G − (1/G₁ + 1/G₂)/2, a formula that takes the arriving electrons' directions to be randomised. 1 fΩ m² is 10⁻¹⁵ Ω m². Those sizes and methods are of the cell with 2.79 guests per nm². The clean boundary has the same cutoffs, in its own repeat.", "structure_found_by": "The clean boundary is flat, ordered and at 0 K. 7,218 trials on interatomic potentials, ranked by the learned potential PET-MAD, proposed its forms, at the crystal's own composition. r²SCAN relaxed the best in a periodic bicrystal, whose boundaries are about 14 Å apart, and this is the lowest that ended soundly, or the simplest that ties with it. It was then set between two perfect crystals at r²SCAN's lattice, which were held at the offset of that bicrystal's grains, and r²SCAN relaxed the 20 Å between them again, in a slab with about 7 Å or more of each. At 1.4 guests per nm², a learned potential proposed the guest's sites, r²SCAN relaxed 7 of them, and the lowest sound one was taken. Each denser cell starts from that site in a smaller repeat, with no new search, so it needn't be the lowest form at its coverage, and whether it would form wasn't calculated. Every cell was relaxed as a bicrystal with guests at one of its two boundaries, whose grains could part and slide, and then between perfect crystals as the clean one was. The guests are an ordered array, and not a random one. The dilute guest had no moment over 0.1 μB, so no cell has spin.", "tests": "On 15 ordered grain boundaries in 11 conductors, 25 Å of each crystal in the slab changed the resistance by at most 0.5%. Relaxing a region about 10 Å thicker around each of those boundaries changed its resistance by at most 2%. As a second code, SIESTA with TBtrans repeated 200 of our smaller ordered boundaries in PBEsol, on the same structures and by the same formula. Of those, 95 had a guest, and 183 were drawn at random. It gave no result on 2 more. Our DFT code's whole resistance differed from SIESTA's by a median 1.3%, and by at most 20%. In seven null tests, in which the guest was the host's own atom in a shaken supercell, the resistance came within 1.5% of the clean boundary's, and our margin for a real change is twice that. Without the refined run, what the guests add in the main method moved by a median 0.2% of the clean boundary's resistance, and by at most 3%, in 51 cells of 19 cases. A null test at copper's coherent twin was then 3.6% off, so without that run the margin is 7% at a boundary that reflects under a tenth.", "lab_check": "We found no usable measurement of what a known amount of an impurity adds to a boundary's resistance. On elemental metals' clean boundaries this method missed its lab check, as in earlier studies, since real polycrystals resisted up to several times as much.", "the_dilute_site": {"about": "In r²SCAN, PBEsol and RPBE, on r²SCAN's structures, scaled to each method's lattice, at a fixed length and at 0 K. A negative energy favours the boundary over the guest's lowest such site in the bulk. In 20 tests, twice the area moved such an energy by about 0.04 eV on average (3 to 6% of the mean size), and by 0.2 eV at most. The lab check above isn't of these energies.", "sort": "in place of Si", "distance_from_the_boundary's_plane_A": 0.77, "segregation_energy_eV": {"r²SCAN": -1.84, "PBEsol": -1.79, "RPBE": -1.69}}, "by_coverage": [{"guests_per_nm2": 1.4, "guests'_spacing_along_their_rows_and_between_those_A": [8.3, 8.6], "doubts": ["Some of these results are doubtful; see the notes after them."], "results": {"r²SCAN": {"specific_resistance_fOhm_m2": 1.76, "conductance_per_fOhm_m2": 0.2921, "perfect_crystal's_ballistic_conductance_per_fOhm_m2": 0.601, "percent_of_channels_reflected": 51.4, "program's_estimate_of_the_k_sum's_error_in_the_conductance_percent": 0.7}, "PBEsol": {"specific_resistance_fOhm_m2": 1.75, "conductance_per_fOhm_m2": 0.2931, "perfect_crystal's_ballistic_conductance_per_fOhm_m2": 0.601, "percent_of_channels_reflected": 51.2, "program's_estimate_of_the_k_sum's_error_in_the_conductance_percent": 0.7}, "LAK": {"specific_resistance_fOhm_m2": 1.74, "conductance_per_fOhm_m2": 0.2945, "perfect_crystal's_ballistic_conductance_per_fOhm_m2": 0.605, "percent_of_channels_reflected": 51.3, "program's_estimate_of_the_k_sum's_error_in_the_conductance_percent": 0.7}}, "clean_boundary's_specific_resistance_fOhm_m2": {"r²SCAN": 1.67, "PBEsol": 1.66, "LAK": 1.66}, "added_resistance_fOhm_m2": {"r²SCAN": 0.09, "PBEsol": 0.09, "LAK": 0.08}, "added_as_percent_of_the_clean": {"r²SCAN": 5, "PBEsol": 5, "LAK": 5}, "agreement": "All 3 methods with a value have it raise the resistance, by 5%.", "in_r²SCAN": {"guest's_neighbours_within_1.25_times_its_shortest_bonds_A": {"Si": [2.62, 2.67, 2.74, 2.74, 2.76, 2.83, 2.87, 2.93], "Ti": [2.82, 2.84, 2.88, 3.04, 3.07]}, "widening_over_the_clean_boundary_A": 0.06, "grains'_slide_from_the_start_A": 0.05, "largest_change_in_a_distance_under_3.5_A_from_the_start_A": 0.04, "guest's_Bader_charge_e": 1.16}, "notes_on_the_results": {"doubts": ["In r²SCAN and PBEsol and LAK this cell or the clean one lacks the second, refined self-consistent run, so their difference is less sure."]}}, {"guests_per_nm2": 2.79, "guests'_spacing_along_their_rows_and_between_those_A": [4.8, 7.5], "doubts": ["Some of these results are doubtful; see the notes after them."], "results": {"r²SCAN": {"specific_resistance_fOhm_m2": 1.86, "conductance_per_fOhm_m2": 0.2834, "perfect_crystal's_ballistic_conductance_per_fOhm_m2": 0.6, "percent_of_channels_reflected": 52.8, "program's_estimate_of_the_k_sum's_error_in_the_conductance_percent": 0.7}, "PBEsol": {"specific_resistance_fOhm_m2": 1.86, "conductance_per_fOhm_m2": 0.2833, "perfect_crystal's_ballistic_conductance_per_fOhm_m2": 0.6, "percent_of_channels_reflected": 52.8, "program's_estimate_of_the_k_sum's_error_in_the_conductance_percent": 0.7}, "LAK": {"specific_resistance_fOhm_m2": 1.83, "conductance_per_fOhm_m2": 0.2867, "perfect_crystal's_ballistic_conductance_per_fOhm_m2": 0.604, "percent_of_channels_reflected": 52.5, "program's_estimate_of_the_k_sum's_error_in_the_conductance_percent": 0.7}}, "clean_boundary's_specific_resistance_fOhm_m2": {"r²SCAN": 1.67, "PBEsol": 1.66, "LAK": 1.66}, "added_resistance_fOhm_m2": {"r²SCAN": 0.19, "PBEsol": 0.21, "LAK": 0.17}, "added_as_percent_of_the_clean": {"r²SCAN": 11, "PBEsol": 12, "LAK": 10}, "agreement": "All 3 methods with a value have it raise the resistance, by 10% to 12%.", "in_r²SCAN": {"guest's_neighbours_within_1.25_times_its_shortest_bonds_A": {"Si": [2.68, 2.73, 2.79, 2.8, 2.89, 2.89, 2.92, 2.93], "Ti": [2.79, 2.81, 2.85, 3.01, 3.06]}, "widening_over_the_clean_boundary_A": 0.11, "grains'_slide_from_the_start_A": 0.15, "largest_change_in_a_distance_under_3.5_A_from_the_start_A": 0.18, "guest's_Bader_charge_e": 1.12}, "notes_on_the_results": {"doubts": ["In r²SCAN and PBEsol and LAK this cell or the clean one lacks the second, refined self-consistent run, so their difference is less sure."]}}], "the_boundary": {"about": "In r²SCAN, for the clean boundary in the periodic bicrystal. A bond joins unlike atoms within 3.47 Å. An atom is disturbed if its neighbours lie, as a root mean square, over a tenth of the shortest bond from their places in either grain.", "lattice_constants_A": [4.779, 8.228, 8.521], "energy_J_m2": 1.369, "excess_volume_A3_per_A2": 0.21, "repeat's_area_A2": 35.8, "the_boundary's_plane_is": "no mirror or glide plane", "disturbed_atoms_per_nm2": 33.5, "net_bonds_missing_per_nm2": 5.6, "shortest_distances_A": {"bicrystal": {"Si–Si": 2.27, "Si–Ti": 2.44, "Ti–Ti": 3.12}, "bulk": {"Si–Si": 2.52, "Si–Ti": 2.55, "Ti–Ti": 3.19}}}, "structure_at_2.79_guests_per_nm2": {"guest's_place_among_the_atoms_between_counted_from_0": 27, "repeat_in_the_plane_A": [[4.7576, 0.0, 0.0], [-1.1574, 7.5218, 0.0]], "lower_crystal": {"fills_the_heights_below_A": 4.011, "vectors_A": [[-4.7576, 0.0, 0.0], [1.1574, -7.5218, 0.0], [-2.3574, 3.4055, 2.3408]], "atoms_A": [["Ti", 4.757, 3.458, 8.986], ["Ti", 5.936, 2.962, 6.06], ["Si", 8.271, 1.912, 2.753], ["Si", 5.958, 3.019, 3.514], ["Si", 8.337, 1.813, 5.27], ["Si", 3.535, 4.111, 6.85]]}, "atoms_between_A": [["Ti", 3.559, 4.167, 4.302], ["Si", 1.136, 0.705, 4.505], ["Si", 1.154, 5.316, 5.093], ["Si", 3.581, 1.808, 5.263], ["Si", 3.604, 6.426, 5.851], ["Ti", 1.18, 2.961, 6.054], ["Ti", 2.36, 0.046, 6.64], ["Si", 3.538, 4.109, 6.851], ["Si", -0.04, 1.2, 7.438], ["Si", 1.226, 5.209, 7.618], ["Si", 2.407, 2.31, 8.182], ["Ti", 3.575, 6.366, 8.39], ["Ti", 0.005, 3.441, 8.995], ["Si", 2.334, 0.006, 9.182], ["Si", 2.364, 4.609, 9.803], ["Si", 0.045, 1.075, 9.972], ["Si", 0.051, 5.731, 10.494], ["Ti", 2.365, 2.255, 10.718], ["Ti", 2.39, 6.832, 11.337], ["Si", -0.028, 3.424, 11.56], ["Si", 1.214, 0.491, 12.251], ["Si", 2.519, 4.455, 12.464], ["Si", 3.685, 1.531, 12.668], ["Ti", 0.062, 5.608, 12.963], ["Ti", 1.19, 2.695, 13.795], ["Si", 2.506, 6.664, 13.855], ["Si", 3.498, 1.562, 14.975], ["Ti", 0.033, 7.5, 15.097], ["Si", 1.179, 4.961, 15.134], ["Ti", 3.547, 4.111, 15.584], ["Si", 1.115, 2.618, 16.374], ["Ti", 2.424, 6.864, 16.426], ["Si", 0.015, 5.766, 17.138], ["Si", 3.517, 1.688, 17.386], ["Si", 2.342, 4.539, 17.836], ["Ti", 1.152, 0.575, 18.094], ["Ti", 0.019, 3.477, 18.631], ["Si", 2.413, 6.897, 18.919], ["Si", 2.367, 2.326, 19.485], ["Si", -0.05, 5.818, 19.645], ["Si", -0.066, 1.215, 20.226], ["Ti", 2.355, 4.674, 20.421], ["Ti", 2.329, 0.067, 21.018], ["Si", -0.004, 3.524, 21.2], ["Si", 3.575, 6.435, 21.808], ["Si", 2.314, 2.424, 21.986], ["Si", 1.132, 5.324, 22.558], ["Ti", -0.046, 1.274, 22.762], ["Ti", 3.535, 4.182, 23.346], ["Si", 2.355, 0.124, 23.56], ["Si", 1.174, 3.033, 24.146], ["Si", 3.507, 6.539, 24.316]], "upper_crystal": {"fills_the_heights_above_A": 24.608, "vectors_A": [[4.7576, 0.0, 0.0], [-1.1574, 7.5218, 0.0], [2.3574, -3.4055, 2.3408]], "atoms_A": [["Ti", -1.227, 4.183, 23.35], ["Ti", -2.406, 4.679, 20.424], ["Si", -4.741, 5.728, 17.118], ["Si", -2.428, 4.621, 17.878], ["Si", -4.807, 5.828, 19.634], ["Si", -0.005, 3.53, 21.214]]}}, "run_times": ["r²SCAN relaxation between two leads, in our DFT code (88 atoms): 13 s on one H200.", "r²SCAN relaxation of a bicrystal and its third vector, in our DFT code, 2 runs (144 atoms): 152 to 223 s each on 32 vCPUs (AMD EPYC 9755).", "r²SCAN relaxation between two leads, in our DFT code, 2 runs (88 to 176 atoms): 141 to 314 s each on 32 vCPUs (AMD EPYC 9755).", "r²SCAN transmission in our DFT code, 3 runs (128 to 256 atoms): 2,066 to 5,704 s each on 32 vCPUs (AMD EPYC, AMD EPYC 9755).", "PBEsol transmission in our DFT code, 2 runs (128 to 256 atoms): 1,454 to 4,288 s each on 32 vCPUs (AMD EPYC 9755).", "LAK transmission in our DFT code, 3 runs (128 to 256 atoms): 2,271 to 9,996 s each on 32 vCPUs (AMD EPYC, Intel Xeon).", "r²SCAN relaxation of a bicrystal and its third vector, in our DFT code, 2 runs (72 atoms): 75 to 113 s each on 16 vCPUs (Intel Xeon 6975P-C).", "PBEsol transmission in our DFT code (128 atoms): 115 s on one H100."]}